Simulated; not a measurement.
{"formula": "Gd2Ti2O7", "space_group": "Cmc2_1", "property": "dielectric response", "method": {"name": "r²SCAN finite displacements for the vibrations and the Born charges, by forces and Berry phases, and HSE06 perturbation theory for the electronic permittivity, at 0 K, in its magnetic order and averaged over that order's domains", "program": "dft", "known_error": "In our tests of this method on magnetic insulators in which HSE06 gave a value, most of them with a U, the electronic permittivity was typically 5% from the measured one (12 crystals, whose mean errors reached 10%), and the static one typically 7% (15, many measured at room temperature, whose mean errors reached 21%)."}, "notes": ["Perturbation theory here doesn't take r²SCAN with spin, so the electronic permittivity is HSE06's, on the same structure.", "The indices and the reflectance, at normal incidence, hold well below the gap and above the vibrations, and the polarisability is by Clausius and Mossotti's relation. A single permittivity is a mean over directions, and the single index and the reflectance follow from the mean electronic permittivity. The principal indices are listed lowest first, and the birefringence is their spread.", "Tensors have x along a and y in the plane of a and b, and a Born tensor is that of the atom at its site's listed position, with a row for each direction of the field. An element's sites are numbered in the structure's order.", "The listed frequencies are harmonic, at Γ and transverse, with each degenerate set given once. Stability away from Γ wasn't calculated.", "The static permittivity is for a cell that keeps its shape, so it leaves out any part from a piezoelectric strain.", "The remaining notes are on the crystal's structure and ground state.", "In a wide-gap oxide of Ti, V, Nb, Ta, Mo or W, the gap in r²SCAN is typically 0 to 15% below the measured edge of absorption, by our tests.", "r²SCAN can choose the wrong magnetic order, or give one to a crystal that really has none."], "caution": "The crystal's structure or ground state is in some doubt; see the notes after the results.", "structure": {"cell": {"a": 3.755, "b": 25.129, "c": 5.617}, "sites": [["Gd", "4a", 0, 0.0476, 0], ["Gd", "4a", 0, 0.2049, 0.4392], ["Ti", "4a", 0, 0.3374, 0.495], ["Ti", "4a", 0, 0.4346, 0.0245], ["O", "4a", 0, 0.0474, 0.5781], ["O", "4a", 0, 0.149, 0.0568], ["O", "4a", 0, 0.2776, 0.7018], ["O", "4a", 0, 0.2983, 0.2292], ["O", "4a", 0, 0.3731, 0.8814], ["O", "4a", 0, 0.4107, 0.3606], ["O", "4a", 0, 0.4814, 0.7585]], "relaxed_in": "r²SCAN", "starting_structure": "a guess, made by putting other elements into another crystal's structure, and relaxing or resizing it with learned potentials"}, "values": {"static_permittivity": 36.9, "electronic_permittivity": 4.58, "ionic_permittivity": 32.3, "refractive_index": 2.14, "principal_refractive_indices": [2.129, 2.134, 2.16], "birefringence": 0.03, "reflectance_below_the_gap": 0.132, "electronic_polarisability_Å3_per_formula_unit": 17.2, "static_permittivity_tensor": [[31.5, 0, 0], [0, 55.4, 0], [0, 0, 23.6]], "electronic_permittivity_tensor": [[4.66, 0, 0], [0, 4.53, 0], [0, 0, 4.56]], "born_charges_e": [{"site": "Gd1", "mean": 4.07, "tensor": [[4.38, 0, 0], [0, 3.91, -0.26], [0, -0.58, 3.93]]}, {"site": "Gd2", "mean": 4.33, "tensor": [[4.28, 0, 0], [0, 4.32, 0.56], [0, 0.29, 4.4]]}, {"site": "Ti1", "mean": 5.27, "tensor": [[5.88, 0, 0], [0, 5.1, 0.18], [0, -0.53, 4.82]]}, {"site": "Ti2", "mean": 4.89, "tensor": [[4.98, 0, 0], [0, 4.65, -0.42], [0, -0.15, 5.03]]}, {"site": "O1", "mean": -2.72, "tensor": [[-4.17, 0, 0], [0, -1.8, -0.03], [0, -0.01, -2.19]]}, {"site": "O2", "mean": -2.81, "tensor": [[-4.86, 0, 0], [0, -1.95, -0.13], [0, -0.32, -1.63]]}, {"site": "O3", "mean": -2.77, "tensor": [[-2.36, 0, 0], [0, -3.06, 0.21], [0, 0.44, -2.88]]}, {"site": "O4", "mean": -2.44, "tensor": [[-1.72, 0, 0], [0, -2.34, -0.8], [0, -0.96, -3.27]]}, {"site": "O5", "mean": -2.29, "tensor": [[-1.4, 0, 0], [0, -3.34, -1.12], [0, -1.04, -2.12]]}, {"site": "O6", "mean": -2.84, "tensor": [[-2.58, 0, 0], [0, -2.91, 0.86], [0, 0.75, -3.01]]}, {"site": "O7", "mean": -2.7, "tensor": [[-2.42, 0, 0], [0, -2.59, 0.81], [0, 0.79, -3.08]]}], "infrared_active_frequencies_cm-1": [46, 62, 65, 80, 84, 100, 116, 129, 139, 162, 165, 177, 179, 191, 212, 221, 226, 236, 239, 254, 281, 293, 293, 302, 316, 332, 354, 365, 376, 377, 386, 392, 431, 438, 444, 447, 455, 478, 486, 506, 542, 558, 558, 604, 610, 624, 625, 658, 746, 773, 835, 877], "permittivity_that_each_adds": [7.89, 0.23, 1.65, 3.37, 0.35, 0.13, 0.6, 2.59, 1.16, 1.15, 0.6, 1.59, 0.28, 0.34, 0.06, 0.09, 0.0, 0.31, 0.16, 0.01, 0.0, 0.0, 2.45, 2.0, 0.0, 0.05, 0.12, 0.31, 0.49, 0.67, 0.85, 0.46, 0.0, 0.19, 0.0, 0.18, 0.58, 0.01, 0.11, 0.0, 0.35, 0.1, 0.22, 0.01, 0.26, 0.0, 0.09, 0.03, 0.07, 0.05, 0.07, 0.01], "other_optical_frequencies_cm-1": [74, 89, 139, 180, 259, 292, 312, 385, 432, 554, 594], "highest_polar_longitudinal_frequency_cm-1": 889}, "measured": ["Measured on Gd2Ti2O7 (Fd-3m): refractive index 2.34 (film, approximate)."], "ground_state": {"method": "r²SCAN", "program": "dft", "energy_above_hull_meV_per_atom": 30, "magnetic_order": "ferrimagnetic", "kind_of_order_is_decided_in_this_method": false}, "notes_on_the_results": {"notes": ["Of the 32.3 that the ions add to the mean permittivity, 7.89 comes from the vibration at 46 cm⁻¹ (kinetic energy 48% Gd, 31% O and 21% Ti), 3.37 from that at 80 cm⁻¹ (70% Gd, 18% O and 12% Ti) and 2.59 from that at 129 cm⁻¹ (61% Gd and 31% O). The polar vibrations' mean frequency, weighted by what each adds and taken over inverse squares, is 79 cm⁻¹.", "The lowest optical vibration's kinetic energy is 48% Gd, 31% O and 21% Ti, and the highest one's 77% O and 23% Ti.", "For comparison, the crystal was relaxed again and calculated wholly in PBEsol. Its volume there is 1.7% smaller. Its gap on the k-mesh is then 2.78 eV. That gives a mean electronic permittivity of 5.60 and a static one of 39.0, with the lowest vibration at 47 cm⁻¹. That relaxation, and any run in PBEsol with phonons or Berry phases, count in this record's times, but not in its values.", "The remaining notes are on the crystal's structure and ground state.", "The crystal lies 30 meV per atom above another structure of this formula, one from the Materials Project in space group Fd-3m.", "The magnetic order is undecided, since the lowest states are too close to rank with confidence.", "The gap depends on the order: in r²SCAN and on the same k-points, another state, with opposed spins and no net moment, has a gap that is 0.11 eV wider."]}, "run_times": {"this_property": ["r²SCAN finite-difference Γ-point phonons with their ground state (22 atoms, 48 k-points, spin-polarised): 18 min on 16 vCPUs (AMD EPYC).", "r²SCAN single point with Berry-phase polarisation, 89 runs (22 atoms, 144 k-points, spin-polarised): 35 to 95 s each on 16 vCPUs (AMD EPYC), summing to 76 min.", "HSE06 single point (22 atoms, 15 k-points, spin-polarised): 48 s on 16 vCPUs (AMD EPYC).", "HSE06 DFPT permittivity and Born charges with their ground state (22 atoms, 15 k-points, further k-points of its own for the field's response, spin-polarised): 4.8 min on 32 vCPUs (AMD EPYC).", "PBEsol single point (22 atoms, 48 k-points, spin-polarised): 34 s on 4 vCPUs (AMD EPYC).", "PBEsol single point (22 atoms, 160 k-points, spin-polarised): 24 s on 16 vCPUs (AMD EPYC).", "PBEsol relaxation (22 atoms, 48 k-points, spin-polarised, 7 steps): 21 s on 16 vCPUs (AMD EPYC).", "PBEsol single point with band energies, 2 runs (22 atoms, 160 k-points, spin-polarised): 28 s (bands at 24 k-points) and 43 s (bands at 88 k-points) on 16 vCPUs (AMD EPYC).", "PBEsol DFPT Γ-point phonons, permittivity and Born charges with their ground state (22 atoms, 48 k-points, further k-points of its own for the field's response, spin-polarised): 3.1 min on 16 vCPUs (AMD EPYC).", "PBEsol DFPT Γ-point phonons with their ground state (22 atoms, 160 k-points, spin-polarised): 7.9 min on 16 vCPUs (AMD EPYC).", "Together these used 31 vCPU-hours."]}}